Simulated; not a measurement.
{"film": "amorphous In–Ga–Zn oxide (In:Ga:Zn = 3:1:1)", "defect": "one added H", "method": "Plane-wave PAW DFT in VASP 6.6.1, with the potentials In_d, Ga_d_GW, Zn, O and H, at 450 eV, in a periodic amorphous cell of about 72 metal atoms, made self-consistent at the one k-point (¼, ¼, ¼). Each run begins with a rough one in PBEsol, which in a charged cell gives a BRMIX warning, as it starts from neutral atoms. Every run is a single point at a structure that r²SCAN relaxed in our DFT code, in a cell that a learned potential had quenched. A defect's structure is a minimum from a search about one site. It needn't be the lowest there, nor its charge the stable one. The cell has one defect for about 100 O, and a uniform background cancels any charge. Its O are matched to the perfect film's by the least movement, which also names any vacant site, and a distance from the defect is from the nearest of that site and its H. r²SCAN and LAK are meta-GGAs, and HSE06 is a screened hybrid. A shift is a core electron's binding energy, as XPS sees it, less its element's mean in the perfect cell. An initial-state shift has no hole, and is that of the depth of r²SCAN's 1s level, for the metals too. A shift with the hole comes from the cost in total energy of taking an electron from one atom's O 1s, In 3d, Ga 2p or Zn 2p shell and out of the cell, while the valence electrons relax, without spin, and the atoms and the other core electrons are held. That cost less the 1s level's depth is set against its mean over eight O, or two atoms of that metal, drawn at random from the perfect cell, and the difference is added to the initial-state shift. A defect's cell is aligned with the perfect one on the levels of the half of the atoms that lie furthest from the defect. The atoms described are any hydroxyl's O, the nearest metal to any H on metal and, where electrons are trapped, the nearby metal or pair of metals whose spheres gain most s electrons in r²SCAN. Beside an H, those must also match the metals that hold the electrons in our DFT code. If that leaves no O or no metal, the most changed one is added, which is that within 4 Å whose 1s level the defect moves most, up or down. In, Ga and Zn count as bonded to O within 2.65, 2.35 and 2.5 Å, and to H within 2.45, 2.2 and 2.25, and H to O within 1.3.", "film's_making": "The film is modelled by 8 cubic, periodic and stoichiometric cells of 168 atoms, with no surface and no hydrogen of their own. A learned potential cooled each from a melt, at 10 K/ps from 1,900 to 700 K, at no pressure. r²SCAN relaxed the cells to zero pressure, though a cube keeps a shear stress of about 1 GPa, and aged them: it put a vacancy (neutral, and +2) or a proton at each O, or a hydride beside each metal atom, relaxed, undid that and relaxed again, and kept any form that was over 0.04 eV lower with no O–O or metal–metal bond. A wider search can still find lower ones. A sputtered or ALD film isn't made so, and its structure may differ.", "known_errors": "An initial-state shift can have the wrong sign beside a defect: in our first 450 or so defects, r²SCAN's hole added 0.4 to 1.0 eV at a hydroxyl, and took 0.3 to 1.0 eV from a metal with trapped electrons, 0.2 ± 0.1 from a hydride's metal and 0.1 ± 0.2 from an O beside a vacancy. Beside a charged defect that was alone, with no free carriers, the shifts would be roughly 0.2 eV higher for each positive charge and lower for each negative one, which can be 100% of them, and that isn't added. The few drawn atoms leave the zero of the shifts with a hole unsure by about 0.04 eV, or 8% of a shift of 0.5 eV. In five defects' cells, a cutoff of 600 eV or four k-points moved r²SCAN's shifts by at most 0.01 eV, or 2% of their mean size. Between gases, such shifts were within about 5% of those of PySCF with all electrons, though each metal had only two or three gases. No larger cell was tried, and no second code has repeated a film.", "lab_check": "Against hydroxyls' measured O 1s shifts in eight crystalline hydroxides and oxyhydroxides, r²SCAN's were 14% (0.16 eV) off on average, mostly too small, which passes our bar of 25%. LAK's and HSE06's were 12% off. In amorphous InGaZnO₄, ZnGa₂O₄ and ZnAl₂O₄, seven separations of O 1s from a metal's line, less the same in that metal's own oxide, were 92% (0.23 eV) off in r²SCAN, which misses that bar, though the sources themselves scatter by 0.1 to 0.3 eV. The shifts of metal–metal bonds in GaSe and InSe had the right sign and were 33% too small, but are too few for a test. No shift at a vacancy or a hydride was checked.", "series": "XPS shifts: added H atoms in amorphous In–Ga–Zn oxide (In:Ga:Zn = 3:1:1)", "cell": {"name": "cell 8, site 148", "atoms_with_no_defect": "In42 Ga14 Zn14 O98", "side_Å": 12.97, "film's_density_g/cm³": 6.27}, "charge": "−1", "hydrogen_is": "a hydroxyl", "atoms_within_4_Å_of_the_defect_or_described_below,_by_their_numbers_in_this_cell,_xyz_in_Å": "H 168: 0.00 0.00 0.00; O 114: 0.11 -0.57 -0.79; O 116: 0.23 1.52 1.49; O 148: -1.24 -1.32 1.42; Ga 54: -0.09 0.13 -2.54; In 0: -0.84 2.44 -0.06; In 30: 2.07 -1.52 -0.22; Ga 55: -1.89 -1.83 -0.28; O 90: 1.72 -1.19 1.83; O 151: -2.67 1.23 0.67; O 71: -1.28 1.53 -2.27; O 149: 3.03 0.44 0.08; O 87: 0.94 2.64 -1.28; In 36: 2.12 0.87 2.10; Ga 50: -2.27 -0.07 2.34; O 91: -2.94 -0.71 -1.34; In 21: 0.29 -2.69 2.25; O 141: -0.97 -3.36 -0.99; O 100: 2.07 -2.16 -2.25; O 163: -0.66 -1.41 -3.42; In 3: 2.99 2.19 -1.06; O 143: 1.42 0.44 -3.57; O 154: 1.65 -3.54 0.58; In 19: -2.11 4.80 -1.23", "about_this_form": ["Its H is bonded as at charge +1, and metals nearby trap the two further electrons. Except in Ga-rich films with no In, such forms nearly always lie over their site's form at +1 in HSE06, even with the Fermi level at the conduction edge."], "atoms": [{"line": "O 1s of atom 114", "is": "a hydroxyl's O", "neighbours_(and_how_many_O_each_metal_has)": "Ga at 1.90 Å (4 O), In at 2.25 Å (6 O); H at 0.979 Å", "from_the_defect_Å": 0.98, "in_the_perfect_film": "Ga at 1.85 Å (4 O), Ga at 2.05 Å (6 O), In at 2.26 Å (6 O), In at 2.33 Å (6 O)", "moved_from_there_Å": 0.24, "initial-state_shift_in_r²SCAN_eV": 1.48, "of_which_the_change_from_the_perfect_film_eV": 1.14, "shift_with_the_hole_eV": {"r²SCAN": 2.25, "LAK": 2.41, "HSE06": 2.26}}, {"line": "In 3d of atom 19", "is": "a metal with a share of the trapped electrons", "neighbours": "O at 2.08, 2.14 and 2.17 Å; nearest metal In at 2.93 Å", "from_the_defect_Å": 5.39, "in_the_perfect_film": "O at 2.07, 2.09, 2.14, 2.15, 2.31 and 2.40 Å; nearest metal Zn at 2.77 Å", "moved_from_there_Å": 1.81, "s_electrons_gained_in_r²SCAN": 0.21, "initial-state_shift_in_r²SCAN_eV": 0.54, "of_which_the_change_from_the_perfect_film_eV": 0.46, "shift_with_the_hole_eV": {"r²SCAN": -0.02, "LAK": -0.05, "HSE06": -0.07}}, {"line": "In 3d of atom 0", "is": "a metal with a share of the trapped electrons", "neighbours": "O at 2.10, 2.16, 2.21, 2.32 and 2.43 Å; nearest metal In at 2.93 Å", "from_the_defect_Å": 2.58, "in_the_perfect_film": "O at 2.05, 2.13, 2.18, 2.24, 2.33 and 2.38 Å; nearest metal Ga at 3.09 Å", "moved_from_there_Å": 0.75, "s_electrons_gained_in_r²SCAN": 0.07, "initial-state_shift_in_r²SCAN_eV": 0.47, "of_which_the_change_from_the_perfect_film_eV": 0.51, "shift_with_the_hole_eV": {"r²SCAN": 0.04, "LAK": 0.0, "HSE06": -0.02}}], "other_atoms_within_4_Å": {"columns": "the atom (and its neighbours), its distance from the defect in Å, its initial-state shift in r²SCAN, and the change in that from the perfect film, in eV", "rows": ["O 116 (In3) 2.14 -0.37 0.30", "O 148 (InGa2) 2.30 0.19 0.97", "Ga 54 (4 O) 2.55 0.68 0.28", "In 30 (6 O) 2.58 -0.13 -0.09", "Ga 55 (4 O, was 6 O) 2.65 0.08 0.40", "O 90 (In3) 2.78 -0.65 0.28", "O 151 (In2Ga2, was InGa3) 3.01 0.36 0.50", "O 71 (In3Ga) 3.02 0.57 -0.06", "O 149 (In4) 3.06 0.28 0.16", "O 87 (In3) 3.08 -0.15 -0.01", "In 36 (6 O) 3.11 0.14 0.34", "Ga 50 (5 O) 3.26 0.24 0.50", "O 91 (InGa2) 3.31 -0.09 0.46", "In 21 (5 O) 3.52 0.30 0.56", "O 141 (In3Ga) 3.63 0.27 0.53", "O 100 (In4) 3.75 -0.08 -0.05", "O 163 (InGa2, was In2Ga2) 3.76 0.66 0.10", "In 3 (5 O, was 4 O) 3.85 -0.07 0.05", "O 143 (In2Ga) 3.87 0.47 0.23", "O 154 (In4) 3.95 0.38 0.38"]}, "initial-state_shifts_in_r²SCAN_of_the_cell's_97_O_other_than_a_hydroxyl's": {"mean_change_from_the_perfect_film_of_the_13_within_4_Å_eV": 0.29, "greatest_eV": {"here": 1.11, "at_the_same_sites_in_the_perfect_film": 0.95}, "number_over_+0.8_eV": {"here": 3, "at_the_same_sites_in_the_perfect_film": 2}}, "rough_addition_to_the_shifts_beside_the_defect_if_it_were_alone,_with_no_background_or_free_carriers,_as_a_point_charge_in_the_film's_calculated_static_permittivity_eV": -0.19, "mean_seconds_for_one_hole_on_16_vCPUs,_with_the_last_two_starting_from_r²SCAN's_orbitals": {"the start in PBEsol": 274, "r²SCAN": 438, "LAK": 611, "HSE06": 3319}, "run_times": ["r²SCAN ground state, with core levels and field gradients, in VASP, 2 runs (168 to 169 atoms): 456 to 690 s each on 16 vCPUs (AMD EPYC, Intel Xeon).", "single points with a core hole in r²SCAN, then LAK, then HSE06, in VASP, 3 runs (169 atoms): 3,992 to 5,448 s each on 16 vCPUs (AMD EPYC).", "LAK ground state, with core levels and field gradients, in VASP (169 atoms): 856 s on 16 vCPUs (AMD EPYC).", "HSE06 ground state, with core levels and field gradients, in VASP (169 atoms): 4,244 s on 16 vCPUs (AMD EPYC)."]}